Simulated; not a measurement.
{"formula": "ZnMnCr2F8", "space_group": "C2/m", "property": "phonon spectrum", "method": {"name": "harmonic phonons by finite displacements in r²SCAN+U", "program": "The DFT code for the forces and phonopy 4.13 for the dynamical matrices, with our own scripts for the force constants, their interpolation and the sums", "known_error": "In our tests of r²SCAN on magnetic insulators, mostly with a U, the highest optical frequency at Γ, without any longitudinal shift, was typically 1% from the measured one and at worst 35% (17 crystals), and the entropy, which lacks the spins' part, up to 22% too low (4). Those tests had phonopy's usual interpolation, and not this one, which hasn't been tested against measurement. It's least sure for the softest sound waves, which it can make too stiff or too soft, and so for the displacements, above all in layers, chains or molecules."}, "notes": ["The force constants are from frozen waves at 6 distinct wavevectors, on a superlattice that is at least 9 Å across.", "The LO–TO splitting is from Born charges and ε∞ found by perturbation theory with PBEsol+U, on the crystal as relaxed in PBEsol+U, with a U of 2.8 eV on Cr and 3.9 eV on Mn, so the longitudinal modes and the highest frequency are less sure than the rest.", "The optical frequencies at Γ are without the shift of the longitudinal modes.", "On a superlattice under 10 Å across the displacements may be off by 5% or more, since it has few of the long waves on which they rest.", "The sums over the modes are given whether or not the crystal survives to each temperature, and leave out anharmonicity, thermal expansion and the spins' part.", "The forces are those of its calculated ferrimagnetic order at 0 K.", "An instability between the calculated wavevectors could be missed, as could a weak one to a uniform strain.", "The Debye temperature is that of a Debye spectrum with the same mean frequency, and can lie far from the usual one, which rests on the sound waves.", "Wavevectors q are in the reciprocal axes of the conventional cell.", "The remaining notes are on the crystal's structure and ground state.", "In our tests on five chlorides and bromides, the gap in r²SCAN with a U was up to 1.5 eV too narrow. We have tested no fluoride, whose gap may be several eV too narrow.", "r²SCAN+U can choose the wrong magnetic order, or give one to a crystal that really has none."], "caution": "The crystal's structure or ground state is in some doubt; see the notes after the results.", "structure": {"cell": {"a": 6.852, "b": 6.616, "c": 6.707, "beta": 94.84}, "sites": [["Zn", "2a", 0, 0, 0], ["Mn", "2c", 0, 0, 0.5], ["Cr", "4i", 0.4958, 0, 0.2455], ["F", "4i", 0.2893, 0, 0.0203], ["F", "4i", 0.3018, 0, 0.5256], ["F", "8j", 0.0004, 0.1976, 0.2418]], "relaxed_in": "r²SCAN+U (U = 1.7 eV on Mn and 1 eV on Cr)", "starting_structure": "a calculated one from the Alexandria database"}, "values": {"has_imaginary_modes": false, "highest_frequency_cm-1": 589, "optical_frequencies_at_gamma_cm-1": [53, 100, 120, 131, 133, 140, 151, 158, 171, 183, 192, 200, 204, 213, 217, 236, 242, 248, 259, 280, 301, 305, 316, 331, 332, 379, 425, 426, 430, 478, 482, 509, 521], "highest_longitudinal_frequency_at_gamma_cm-1": 588, "frequencies_at_zone_boundary_cm-1": {"q = (1, 0, 0)": [56, 68, 79, 80, 85, 111, 119, 136, 136, 148, 152, 157, 159, 170, 188, 207, 222, 233, 243, 246, 260, 260, 282, 292, 297, 304, 345, 365, 414, 427, 432, 484, 484, 488, 489, 504], "q = (0, 0, 1/2)": [59, 61, 69, 77, 82, 97, 134, 136, 140, 155, 180, 181, 191, 191, 203, 215, 215, 217, 228, 233, 255, 257, 259, 266, 326, 329, 354, 361, 403, 416, 427, 430, 495, 503, 526, 530], "q = (1, 0, 1/2)": [67, 68, 86, 101, 111, 123, 129, 130, 137, 148, 153, 156, 164, 165, 179, 190, 213, 226, 252, 254, 269, 271, 272, 287, 293, 301, 352, 352, 428, 431, 438, 442, 481, 482, 508, 513], "q = (1/2, 1/2, 0)": [73, 78, 96, 96, 103, 108, 127, 131, 149, 151, 154, 166, 173, 188, 190, 205, 214, 231, 241, 249, 262, 266, 278, 288, 294, 300, 302, 366, 378, 382, 454, 469, 484, 497, 519, 564], "q = (1/2, 1/2, 1/2)": [85, 94, 106, 107, 111, 114, 121, 122, 148, 157, 166, 168, 182, 190, 193, 197, 210, 212, 236, 237, 255, 263, 265, 280, 305, 309, 337, 340, 377, 378, 472, 479, 486, 491, 525, 537]}, "dispersion_cm-1": {"(ζ, 0, 0)": {"ζ = 0": [0, 0, 0, 53, 100, 120, 132, 133, 140, 151, 158, 171, 183, 200, 204, 213, 214, 231, 236, 242, 248, 259, 280, 302, 305, 316, 331, 352, 379, 426, 426, 431, 479, 509, 521, 568], "ζ = 1/2*": [41, 60, 81, 95, 99, 119, 120, 129, 136, 151, 153, 170, 175, 187, 191, 198, 206, 236, 237, 239, 263, 267, 282, 285, 294, 309, 313, 367, 422, 428, 432, 432, 483, 494, 521, 543], "ζ = 1": [56, 68, 79, 80, 85, 111, 119, 136, 136, 148, 152, 157, 159, 170, 188, 207, 222, 233, 243, 246, 260, 260, 282, 292, 297, 304, 345, 365, 414, 427, 432, 484, 484, 488, 489, 504]}, "(0, ζ, 0)": {"ζ = 0": [0, 0, 0, 53, 101, 121, 131, 133, 140, 151, 171, 180, 192, 200, 201, 204, 213, 217, 236, 242, 248, 263, 281, 301, 305, 316, 331, 332, 379, 425, 426, 478, 482, 509, 521, 545], "ζ = 1/2*": [41, 64, 90, 95, 100, 106, 127, 130, 138, 150, 163, 179, 179, 183, 189, 196, 219, 240, 247, 253, 258, 263, 274, 285, 295, 312, 339, 345, 369, 379, 460, 483, 492, 492, 504, 550], "ζ = 1": [56, 68, 79, 80, 85, 111, 119, 136, 136, 148, 152, 157, 159, 170, 188, 207, 222, 233, 243, 246, 260, 260, 282, 292, 297, 304, 345, 365, 414, 427, 432, 484, 484, 488, 489, 504]}, "(0, 0, ζ)": {"ζ = 0": [0, 0, 0, 53, 100, 120, 133, 134, 140, 151, 158, 171, 183, 199, 200, 204, 213, 235, 236, 242, 248, 259, 280, 305, 312, 328, 331, 379, 386, 426, 427, 431, 479, 509, 521, 536], "ζ = 1/4*": [30, 36, 64, 73, 88, 109, 111, 135, 152, 157, 169, 178, 189, 192, 195, 210, 218, 228, 229, 243, 244, 256, 274, 281, 324, 328, 341, 370, 395, 422, 426, 430, 484, 510, 520, 534], "ζ = 1/2": [59, 61, 69, 77, 82, 97, 134, 136, 140, 155, 180, 181, 191, 191, 203, 215, 215, 217, 228, 233, 255, 257, 259, 266, 326, 329, 354, 361, 403, 416, 427, 430, 495, 503, 526, 530]}}, "density_of_states": {"bin_width_cm-1": 40, "percent_of_modes": [0, 5, 12, 12, 14, 8, 13, 9, 4, 5, 3, 5, 8, 3, 0]}, "mean_frequency_cm-1": 256, "mean_frequency_by_element_cm-1": {"Zn": 183, "Mn": 195, "Cr": 242, "F": 275}, "debye_temperature_of_the_mean_frequency_K": 490, "widest_gap_cm-1": 0, "zero_point_energy_meV_per_atom": 47.5, "vibrational_free_energy_meV_per_atom": {"50 K": 47, "100 K": 45, "200 K": 32, "298 K": 10, "600 K": -97, "1000 K": -298}, "vibrational_entropy_J_per_K_mol_atoms": {"50 K": 1.9, "100 K": 7.1, "200 K": 17.5, "298 K": 25.5, "600 K": 41.6, "1000 K": 54.0}, "isochoric_heat_capacity_J_per_K_mol_atoms": {"50 K": 4.3, "100 K": 11.1, "200 K": 18.6, "298 K": 21.5, "600 K": 24.0, "1000 K": 24.6}, "isochoric_specific_heat_at_298_K_J_per_g_K": 0.687, "mean_on_site_force_constant_N_per_m": {"Zn": 165, "Mn": 157, "Cr": 240, "F": 106}, "rms_displacement_along_one_axis_at_298_K_Å": {"Zn": 0.094, "Mn": 0.098, "Cr": 0.091, "F": 0.122}, "rms_displacement_along_one_axis_at_0_K_Å": {"Zn": 0.044, "Mn": 0.046, "Cr": 0.044, "F": 0.067}, "rms_displacement_by_axis_at_298_K_Å": {"Zn": {"a": 0.09, "b": 0.105, "c": 0.087}, "Mn": {"a": 0.089, "b": 0.115, "c": 0.088}, "Cr": {"a": 0.099, "b": 0.088, "c": 0.086}, "F": {"a": 0.126, "b": 0.132, "c": 0.108}}}, "ground_state": {"method": "r²SCAN+U", "program": "dft", "energy_above_hull_meV_per_atom": 45, "magnetic_order": "ferrimagnetic", "kind_of_order_is_decided_in_this_method": false}, "notes_on_the_results": {"notes": ["For the interpolation, each force constant, apart from the dipoles' part, which is summed by Ewald's method, is shared among its pair's periodic images, with weights that fall as the seventh power of their distance, and the shares are then adjusted to meet Born and Huang's conditions of rotational invariance and zero stress. That leaves the modes at the superlattice's own wavevectors as they were calculated.", "The zone's boundary is listed only where a wave doubles the cell. The softest mode there has 53% of its kinetic energy on F, 34% on Mn and 12% on Zn, and moves the atoms mostly along b. Mn moves furthest.", "The spectrum has no gap wider than 6 cm⁻¹.", "The dispersion's lines are in the reciprocal axes of the conventional cell, and run from Γ up to the wave that doubles the primitive cell. A point with * is interpolated, which is least sure for the lowest branches, and can make a real mode imaginary, or an imaginary one real. At ζ = 0 the longitudinal modes have their shift for that direction. On a superlattice under 10 Å across, a low mode with * can be off by half or more, as one was in our test of HfVGe.", "The remaining notes are on the crystal's structure and ground state.", "The magnetic order is undecided, since the lowest states are too close to rank with confidence.", "The gap depends on the order: in r²SCAN+U and on the same k-points, another state, with opposed spins and no net moment, has a gap that is 0.06 eV wider."]}, "run_times": {"this_property": ["r²SCAN+U single point, 101 runs (spin-polarised): from 14 s (12 atoms, 192 k-points) to 69 s (24 atoms, 96 k-points) on 16 vCPUs (AMD EPYC), summing to 71 min.", "PBEsol+U single point, 5 runs (12 atoms, spin-polarised): from 7 s (32 k-points, light settings) to 24 s (256 k-points) on 4 vCPUs (AMD EPYC), summing to 62 s.", "PBEsol+U search for the lowest filling of the orbitals, 2 runs (12 atoms, 18 k-points, spin-polarised, light settings): 5 to 6 s each on 4 vCPUs (AMD EPYC).", "PBEsol+U relaxation (12 atoms, 64 k-points, spin-polarised, 5 steps): 11 s on 16 vCPUs (AMD EPYC).", "PBEsol+U single point with band energies, 2 runs (12 atoms, 256 k-points, spin-polarised): 10 s (bands at 20 k-points) and 14 s (bands at 122 k-points) on 16 vCPUs (AMD EPYC).", "PBEsol+U DFPT permittivity and Born charges with their ground state (12 atoms, 96 k-points, further k-points of its own for the field's response, spin-polarised): 28 s on 16 vCPUs (AMD EPYC).", "phonopy, phonon spectrum and thermal properties from given force constants (12 atoms): 3 s on 4 vCPUs (AMD EPYC).", "phonopy, phonon spectrum and thermal properties from given force constants (12 atoms): 21 s on 1 vCPU (Intel Xeon).", "phonopy, phonon density of states from given force constants (12 atoms): 7 s on 1 vCPU (Intel Xeon).", "phonopy, phonon dispersion from given force constants (12 atoms): 1 s on 1 vCPU (Intel Xeon).", "Together these used 19 vCPU-hours."]}}